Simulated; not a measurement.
{"material": "amorphous Ta₆₄Hf₃₆ oxide", "nominal_atomic_percent": {"Hf": 10.84, "O": 69.88, "Ta": 19.28}, "how_its_cells_were_made": "The learned potential PET-MAD-S 1.6 cooled 6 melts of about 102 atoms (starting temperature 4400 to 4500 K) at 96 to 99 K/ps, with its pressure corrected to DFT's, to 45% of their starting temperature, and then to 300 K in a few ps. VASP, in r²SCAN+rVV10 without spin, then relaxed each glass's atoms and volume at 0 K. Springs kept the hot anions from pairing. So fast a quench leaves more disorder than a real glass has, and the composition may really crystallise or unmix.", "cell": "Number 6 of 6. One cell's values scatter about the glass's.", "atoms_in_the_cell": {"Hf": 11, "O": 72, "Ta": 20}, "structure": {"method": "A learned potential's quench, last relaxed in r²SCAN+rVV10 by our DFT code.", "cubic_cell_side_angstrom": 11.367, "positions_angstrom": {"Hf": [[2.47, 8.37, 4.16], [8.6, 6.08, 7.95], [9.43, 6.22, 11.03], [0.35, 4.78, 8.02], [4.12, 5.36, 3.78], [3.77, 11.09, 5.99], [5.72, 8.84, 3.63], [11.25, 9.36, 10.07], [1.86, 8.43, 7.86], [7.01, 8.39, 10.67], [5.49, 10.5, 8.79]], "O": [[5.62, 11.25, 6.81], [0.58, 9.27, 0.87], [4.56, 4.82, 8.18], [8.31, 0.76, 0.86], [8.4, 2.17, 10.2], [0.27, 0.05, 2.76], [8.87, 7.69, 6.77], [3.63, 7.39, 7.92], [2.79, 0.99, 2.01], [5.79, 1.56, 1.96], [1.27, 2.3, 3.84], [9.02, 8.73, 3.73], [1.47, 4.51, 9.69], [4.55, 4.66, 5.7], [1.93, 11.36, 5.16], [0.16, 5.42, 0.69], [10.24, 3.27, 4.52], [7.88, 2.88, 2.26], [8.45, 7.37, 9.56], [2.41, 4.73, 3.18], [2.66, 1.71, 8.69], [0.87, 11.0, 7.98], [6.15, 3.7, 0.21], [8.42, 9.22, 0.69], [4.1, 11.16, 10.12], [7.09, 0.46, 8.6], [7.2, 5.52, 6.53], [9.69, 10.7, 9.9], [6.69, 10.46, 10.6], [8.89, 4.45, 0.38], [10.97, 7.57, 10.86], [6.03, 8.66, 8.92], [0.96, 7.56, 3.12], [7.95, 2.86, 5.6], [3.19, 6.68, 5.19], [10.53, 9.68, 5.63], [2.59, 9.65, 2.56], [5.88, 2.67, 6.93], [4.91, 5.23, 1.84], [8.89, 1.71, 7.46], [10.8, 1.07, 5.59], [7.66, 6.82, 0.53], [10.82, 2.69, 10.8], [2.4, 4.09, 7.22], [10.62, 2.56, 1.87], [7.28, 4.94, 9.14], [11.31, 8.42, 8.39], [6.64, 0.98, 4.58], [6.35, 4.53, 3.82], [1.38, 0.13, 11.06], [6.77, 8.77, 5.23], [2.41, 7.0, 0.72], [3.67, 1.72, 6.2], [4.96, 2.68, 9.34], [1.91, 9.36, 9.71], [9.98, 6.97, 1.74], [4.13, 9.58, 4.69], [6.71, 10.26, 2.67], [4.38, 3.14, 3.27], [1.43, 6.38, 7.32], [6.81, 7.38, 2.88], [10.19, 5.44, 9.25], [9.11, 0.73, 3.44], [8.21, 10.83, 6.21], [4.11, 7.39, 2.98], [5.28, 8.25, 0.48], [1.67, 9.01, 5.95], [3.42, 10.29, 7.8], [2.26, 3.28, 0.87], [4.69, 5.82, 10.67], [0.11, 2.9, 7.48], [9.87, 4.76, 6.87]], "Ta": [[4.28, 6.78, 0.88], [0.44, 10.91, 6.15], [7.26, 1.06, 6.58], [0.59, 7.38, 1.3], [6.5, 4.09, 5.68], [10.74, 1.73, 3.55], [6.07, 3.44, 2.08], [3.34, 5.84, 6.97], [8.65, 9.07, 5.57], [2.6, 2.81, 2.7], [9.14, 2.66, 0.56], [2.4, 11.33, 9.45], [3.85, 2.84, 7.68], [1.62, 10.92, 1.65], [9.96, 2.84, 6.39], [0.79, 3.88, 11.26], [8.16, 0.29, 10.28], [8.41, 7.98, 2.08], [7.29, 0.69, 2.83], [5.67, 4.37, 9.83]]}}, "density": {"method": "The volume that VASP's r²SCAN+rVV10 gave after the learned potential's quench.", "known_error": "It was 4% from the measured density (root mean square) in 45 oxide glasses and dense films.", "g_per_cm3": 7.61}, "thermal_conductivity": {"method": "Calculated by the harmonic theory of Allen and Feldman, in r²SCAN+rVV10 without spin, by our plane-wave PAW DFT code. That relaxed the cell's atoms again at its volume, to 0.003 eV/Å, and found its force constants by perturbation theory, at 500 eV and Γ. They were interpolated to 4×4×4 wavevectors, with the long-ranged forces of the Born charges. A mode's diffusivity sums its couplings to the others by the heat flux, and we gave that sum's delta function a Gaussian's standard deviation of 1.1 meV, which is four spacings of the lower half of the modes. The modes have Bose–Einstein statistics, and the structure is frozen at every temperature. Anharmonicity, the long free paths of sound waves, any electrons' heat and a film's interfaces are left out.", "known_error": "It usually reads low, and it failed its check on films. For about 55 bulk oxide glasses at room temperature, it gave a median 0.8 of the measured value, and 0.65 to 1.1 for eight in ten. About a quarter of those were measured as diffusivities, which we multiplied by our own heat capacities. For 19 oxide and nitride films the median was 0.8 too, but that range was 0.5 to 1.6, and it predicted the changes between one laboratory's films no better than assuming none. In–Zn and In–Ga–Zn oxides read 0.45 to 0.75, and no oxide of Hf or Zr could be checked. Other temperatures are nearly unchecked, and the cold values can be much lower still, as Si₃N₄'s was at 100 K.", "at_300_k_w_per_m_k": 0.624, "along_x_y_and_z_at_300_k_w_per_m_k": [0.614, 0.612, 0.647], "by_temperature_w_per_m_k": {"100 K": 0.337, "150 K": 0.444, "200 K": 0.522, "250 K": 0.581, "300 K": 0.624, "400 K": 0.681, "500 K": 0.714, "600 K": 0.735}}, "dielectric_response": {"method": "Perturbation theory in r²SCAN+rVV10 by our DFT code, on a shifted 2×2×2 mesh, with the ions' part from the harmonic modes at Γ. One soft mode can dominate that part in a cell.", "known_error": "These weren't themselves checked against measurements. In 356 oxide cells both constants were a median 2% above those of a method in VASP, whose static constant erred by about 25% against measured oxides. That one was 1.6 to 1.8 times too high for five of nine films with much La or Zr, and only 0.4 to 0.6 of the four highest measured constants, those of Nb₂O₅, SrTa₂O₆, LaLuO₃ and a bismuth borate.", "electronic_dielectric_constant": 4.01, "static_dielectric_constant": 14.0, "mean_born_charges_e": {"Hf": 4.96, "O": -2.37, "Ta": 5.79}}, "run_times": ["r²SCAN+rVV10 relaxation, perturbation theory with a field and Allen–Feldman sums in our DFT code (103 atoms): 968 s on 16 vCPUs (AMD EPYC)."]}